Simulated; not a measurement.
{"material": "amorphous Ti₀.₈B₀.₂O₁.₉ on GaN", "family": "amorphous insulators on GaN and silicon carbide", "design": {"channel": "GaN", "host": "Ti", "guest": "B", "share": 0.2, "nitrogen": 0}, "what": "one cell of amorphous Ti₀.₈B₀.₂O₁.₉", "formula": "Ti32B8O76", "method": "Quenched from the melt with the learned potential PET-MAD, which also gave the vibrations, and relaxed with its cell in r²SCAN (our DFT code). The gap with vibrations is from one snapshot, so its difference from the gap at rest is noisy. A gap is at Γ. It passes over one filled level for every 20 anions, and up to as many empty ones that are spread over fewer than ten atoms. The number of empty levels that are passed over is 1 in r²SCAN, 0 in HSE06, and in dielectric-dependent PBE0 0 at rest and 1 in the snapshot. So those four gaps may not all end on the same level. With no empty level passed over in each, and the same filled ones, the gaps would be 3.23, 4.45, 5.27 and 4.78 eV. Our DFT code is version 0.2.0, and VASP is version 6.6.1, in our patched build r10. PET-MAD gives forces in two ways, as the gradient of its energy and by a quicker direct prediction, which needn't agree with it. This cell was quenched with the gradient, and the glasses in the method's own check against measurements with the direct forces. The optical permittivity is from r²SCAN in VASP.", "check_against_measurements": {"summary": "Barriers for holes were compared with 18 photoemission values from three groups, mostly of simple oxides on GaN. A change of insulator within one group's values was 0.63 eV off, against 1.03 eV for predicting no change, but among the metal oxides alone it was hardly better than predicting no change. Barriers for electrons failed the same check (1.6 eV off, no better than no change), and oxynitrides, the interface's own dipole and the other properties are unchecked.", "properties": {"barrier for holes": {"bar": "missed, with an error in a change of 0.63 eV, where 0.5 was allowed and predicting no change gives 1.03", "least_change_taken_as_resolved": "0.65 eV"}}, "failed": {"barrier for electrons": "an error in a change of 1.63 eV, against a bar of 0.50 and 1.60 for predicting no change"}}, "known_limit": "Against 12 measured cases on GaN and SiC, ten of this method's conduction edges were within about 0.8 eV, as often high as low. MgO's was about 3 eV too low, and that of an oxide of Al and Ti 1.5 eV too high. So a change in the barrier for electrons between insulators was no better than predicting none.", "caveats": ["By our own rule, a cell is partly crystallised if its cations' strongest Bragg peak is over half a perfect crystal's. Glassy ones have 0.15 to 0.4 of it, and some lie between.", "The hybrid's gaps of these glasses can miss those of real films by about 2 eV either way. Silica's is 9.9 eV against a measured 8.9 (Afanas'ev and Stesmans, 2000), and MgO's barriers on GaN are 2.3 eV for holes and 0.1 for electrons, against a measured 1.2 and 2.8 (Supardan and colleagues, 2019)."], "quench_ps": 14.7, "partly_crystallised": false, "density_g_cm3": 2.9, "optical_permittivity_zz": 3.918, "gap_ev": {"r2scan": 3.346, "hse06": 4.448, "dielectric_dependent_pbe0": 5.268, "dielectric_dependent_pbe0_with_vibrations": 4.948}, "cations": {"B": {"anions_around": 3.0, "median_bond_angstrom": 1.371}, "Ti": {"anions_around": 5.156, "median_bond_angstrom": 1.889}}, "largest_force_left_ev_angstrom": 0.041, "structure_from_learned_potential": {"lattice_angstrom": [[11.801, 0.0, 0.0], [0.0, 11.801, 0.0], [0.0, 0.0, 11.801]], "sites_fractional": [["O", 0.4538, 0.7903, 0.9979], ["O", 0.2286, 0.9921, 0.1046], ["O", 0.8061, 0.277, 0.1173], ["O", 0.868, 0.6242, 0.9451], ["Ti", 0.5659, 0.8759, 0.0337], ["Ti", 0.0201, 0.8532, 0.3737], ["B", 0.2124, 0.4296, 0.9923], ["Ti", 0.4305, 0.9031, 0.3965], ["O", 0.6472, 0.354, 0.3454], ["O", 0.3239, 0.1993, 0.4846], ["O", 0.8575, 0.9354, 0.8606], ["Ti", 0.2253, 0.8468, 0.1665], ["O", 0.5194, 0.1688, 0.6222], ["O", 0.7493, 0.9832, 0.1698], ["B", 0.9229, 0.1576, 0.6243], ["Ti", 0.7492, 0.84, 0.2392], ["B", 0.2954, 0.2348, 0.0165], ["O", 0.0032, 0.8104, 0.7266], ["O", 0.0306, 0.0038, 0.4011], ["Ti", 0.8756, 0.0864, 0.1117], ["O", 0.8718, 0.1072, 0.5313], ["Ti", 0.9878, 0.9574, 0.7798], ["O", 0.0913, 0.9872, 0.8912], ["Ti", 0.5132, 0.2801, 0.1079], ["O", 0.7291, 0.6789, 0.3284], ["O", 0.2743, 0.1625, 0.2587], ["Ti", 0.407, 0.0849, 0.5594], ["O", 0.24, 0.5379, 0.98], ["O", 0.308, 0.061, 0.6743], ["O", 0.7107, 0.1967, 0.8063], ["O", 0.4568, 0.7501, 0.4399], ["O", 0.3469, 0.8922, 0.2534], ["O", 0.945, 0.2708, 0.6215], ["Ti", 0.7585, 0.2588, 0.28], ["O", 0.3218, 0.9605, 0.4735], ["O", 0.6832, 0.779, 0.0989], ["O", 0.2662, 0.7842, 0.709], ["O", 0.7772, 0.1108, 0.9823], ["O", 0.1273, 0.9662, 0.6634], ["Ti", 0.6097, 0.0414, 0.2545], ["Ti", 0.354, 0.6506, 0.9881], ["Ti", 0.6337, 0.254, 0.6785], ["O", 0.5971, 0.3016, 0.9754], ["Ti", 0.8877, 0.3734, 0.5169], ["O", 0.6215, 0.9477, 0.9092], ["O", 0.2097, 0.1741, 0.976], ["O", 0.9946, 0.5112, 0.7409], ["O", 0.7142, 0.1194, 0.3516], ["Ti", 0.6871, 0.4806, 0.6196], ["O", 0.8648, 0.3224, 0.3761], ["Ti", 0.7781, 0.6411, 0.0674], ["Ti", 0.3589, 0.058, 0.1936], ["Ti", 0.5186, 0.4258, 0.311], ["O", 0.3004, 0.3506, 0.0128], ["O", 0.5798, 0.3901, 0.7036], ["O", 0.2339, 0.6151, 0.3998], ["O", 0.5118, 0.9947, 0.1244], ["O", 0.5697, 0.4335, 0.1504], ["Ti", 0.7345, 0.0233, 0.8417], ["B", 0.0789, 0.4372, 0.2587], ["O", 0.1054, 0.6323, 0.6185], ["Ti", 0.8749, 0.512, 0.8393], ["O", 0.6981, 0.987, 0.694], ["Ti", 0.1078, 0.0628, 0.0171], ["O", 0.0998, 0.3936, 0.9873], ["O", 0.395, 0.6319, 0.841], ["O", 0.8978, 0.1415, 0.2579], ["O", 0.595, 0.5744, 0.536], ["Ti", 0.8845, 0.0538, 0.3894], ["O", 0.9401, 0.0936, 0.719], ["O", 0.4518, 0.5713, 0.0754], ["O", 0.0298, 0.5271, 0.3153], ["Ti", 0.3941, 0.7015, 0.7079], ["Ti", 0.8717, 0.6185, 0.2872], ["O", 0.994, 0.1843, 0.0334], ["O", 0.8266, 0.53, 0.1684], ["B", 0.1966, 0.0555, 0.6407], ["O", 0.6486, 0.5678, 0.0234], ["O", 0.158, 0.2853, 0.435], ["O", 0.6818, 0.7897, 0.5264], ["O", 0.1502, 0.1447, 0.5812], ["Ti", 0.0885, 0.6183, 0.4515], ["B", 0.0414, 0.5369, 0.6401], ["Ti", 0.6105, 0.8865, 0.6202], ["B", 0.207, 0.2093, 0.5044], ["Ti", 0.9722, 0.3359, 0.0513], ["Ti", 0.741, 0.262, 0.9585], ["O", 0.0102, 0.372, 0.1928], ["O", 0.9582, 0.6971, 0.4029], ["O", 0.9864, 0.9882, 0.1002], ["O", 0.1924, 0.4114, 0.2613], ["Ti", 0.1304, 0.8031, 0.6437], ["O", 0.8597, 0.3753, 0.9258], ["O", 0.423, 0.3172, 0.2406], ["Ti", 0.61, 0.688, 0.4347], ["O", 0.5098, 0.5801, 0.3331], ["O", 0.3847, 0.4264, 0.4135], ["O", 0.5159, 0.7969, 0.7002], ["O", 0.8562, 0.8983, 0.3535], ["O", 0.3704, 0.597, 0.5941], ["B", 0.5571, 0.5276, 0.08], ["O", 0.029, 0.4782, 0.5388], ["O", 0.2472, 0.7414, 0.0663], ["O", 0.4661, 0.0589, 0.3221], ["O", 0.7361, 0.3243, 0.5813], ["Ti", 0.3781, 0.5861, 0.4441], ["O", 0.39, 0.1797, 0.0653], ["O", 0.7554, 0.5295, 0.7535], ["Ti", 0.2827, 0.3104, 0.3356], ["O", 0.0993, 0.8213, 0.2495], ["O", 0.8736, 0.7338, 0.1845], ["O", 0.6141, 0.8843, 0.3091], ["O", 0.8131, 0.509, 0.5271], ["O", 0.5236, 0.9695, 0.5214], ["O", 0.1188, 0.7943, 0.4852], ["O", 0.6113, 0.1929, 0.1797]]}, "structure_after_r2scan": {"lattice_angstrom": [[11.559, 0.01, -0.035], [0.01, 11.641, 0.071], [-0.035, 0.071, 12.062]], "sites_fractional": [["O", 0.4509, 0.798, 0.9969], ["O", 0.2282, 0.9929, 0.1034], ["O", 0.8069, 0.278, 0.1145], ["O", 0.874, 0.6271, 0.9436], ["Ti", 0.5662, 0.8816, 0.0339], ["Ti", 0.0253, 0.8522, 0.3771], ["B", 0.211, 0.4332, 0.9877], ["Ti", 0.4259, 0.9046, 0.3967], ["O", 0.6529, 0.3572, 0.3424], ["O", 0.3194, 0.1993, 0.4828], ["O", 0.8536, 0.9276, 0.8647], ["Ti", 0.2226, 0.8453, 0.1665], ["O", 0.5133, 0.1729, 0.6239], ["O", 0.7491, 0.9854, 0.1692], ["B", 0.9163, 0.1488, 0.6253], ["Ti", 0.7527, 0.839, 0.2369], ["B", 0.2952, 0.2361, 0.0145], ["O", 0.9991, 0.8019, 0.7302], ["O", 0.0411, 0.0062, 0.3979], ["Ti", 0.8765, 0.0865, 0.1101], ["O", 0.8747, 0.0966, 0.5309], ["Ti", 0.9828, 0.9499, 0.782], ["O", 0.0908, 0.9845, 0.8882], ["Ti", 0.5123, 0.2849, 0.1105], ["O", 0.7338, 0.678, 0.3251], ["O", 0.272, 0.163, 0.26], ["Ti", 0.404, 0.0843, 0.56], ["O", 0.2398, 0.5419, 0.9683], ["O", 0.3034, 0.0564, 0.6709], ["O", 0.7045, 0.2013, 0.8087], ["O", 0.4572, 0.751, 0.4426], ["O", 0.3442, 0.8904, 0.2544], ["O", 0.9398, 0.2637, 0.6244], ["Ti", 0.763, 0.2598, 0.2776], ["O", 0.3155, 0.9614, 0.4719], ["O", 0.6853, 0.7819, 0.099], ["O", 0.2647, 0.7832, 0.7155], ["O", 0.7799, 0.1122, 0.9796], ["O", 0.1182, 0.9634, 0.6616], ["Ti", 0.611, 0.0416, 0.2564], ["Ti", 0.3545, 0.6543, 0.9854], ["Ti", 0.6273, 0.2597, 0.682], ["O", 0.591, 0.305, 0.9779], ["Ti", 0.8869, 0.3683, 0.5193], ["O", 0.6175, 0.956, 0.9102], ["O", 0.2132, 0.1734, 0.9669], ["O", 0.9971, 0.5033, 0.742], ["O", 0.7166, 0.1204, 0.3495], ["Ti", 0.6873, 0.4853, 0.6189], ["O", 0.8683, 0.314, 0.3817], ["Ti", 0.7848, 0.6438, 0.0647], ["Ti", 0.3565, 0.0584, 0.1925], ["Ti", 0.5203, 0.4298, 0.3104], ["O", 0.3, 0.3534, 0.0119], ["O", 0.5753, 0.3981, 0.7047], ["O", 0.2362, 0.6105, 0.4079], ["O", 0.5109, 0.9959, 0.1278], ["O", 0.5745, 0.4378, 0.1518], ["Ti", 0.7345, 0.0255, 0.8402], ["B", 0.0797, 0.4352, 0.2615], ["O", 0.1065, 0.6271, 0.6206], ["Ti", 0.8762, 0.5147, 0.8389], ["O", 0.694, 0.9882, 0.6959], ["Ti", 0.1078, 0.0626, 0.0104], ["O", 0.0962, 0.3986, 0.9877], ["O", 0.4062, 0.6344, 0.8436], ["O", 0.9024, 0.1411, 0.2531], ["O", 0.5916, 0.5749, 0.5302], ["Ti", 0.8935, 0.057, 0.3871], ["O", 0.9235, 0.0858, 0.7221], ["O", 0.4521, 0.5749, 0.0745], ["O", 0.0279, 0.5226, 0.3201], ["Ti", 0.3958, 0.6992, 0.7107], ["Ti", 0.878, 0.6176, 0.2828], ["O", 0.9969, 0.1866, 0.0336], ["O", 0.8322, 0.5298, 0.1641], ["B", 0.1896, 0.0531, 0.6376], ["O", 0.6522, 0.5705, 0.0219], ["O", 0.15, 0.2848, 0.4306], ["O", 0.6895, 0.7894, 0.5248], ["O", 0.1429, 0.1433, 0.5776], ["Ti", 0.0883, 0.6134, 0.4567], ["B", 0.043, 0.5295, 0.6426], ["Ti", 0.6137, 0.8869, 0.6156], ["B", 0.1993, 0.2084, 0.5006], ["Ti", 0.9689, 0.3392, 0.0548], ["Ti", 0.7373, 0.2644, 0.9564], ["O", 0.0121, 0.3713, 0.1932], ["O", 0.9581, 0.6955, 0.4039], ["O", 0.9877, 0.9851, 0.0949], ["O", 0.1959, 0.4132, 0.2646], ["Ti", 0.1276, 0.7977, 0.6469], ["O", 0.8563, 0.3783, 0.9255], ["O", 0.4216, 0.3228, 0.24], ["Ti", 0.6145, 0.6928, 0.4314], ["O", 0.5092, 0.5844, 0.3324], ["O", 0.3912, 0.4229, 0.4173], ["O", 0.5184, 0.7967, 0.6949], ["O", 0.8621, 0.9015, 0.35], ["O", 0.371, 0.5947, 0.5997], ["B", 0.56, 0.5309, 0.0799], ["O", 0.0313, 0.471, 0.5435], ["O", 0.2448, 0.7396, 0.0694], ["O", 0.4656, 0.0573, 0.3219], ["O", 0.7304, 0.3256, 0.583], ["Ti", 0.3845, 0.5834, 0.4524], ["O", 0.388, 0.1811, 0.0699], ["O", 0.7567, 0.5357, 0.751], ["Ti", 0.2848, 0.3078, 0.3381], ["O", 0.1006, 0.8144, 0.2549], ["O", 0.88, 0.7358, 0.183], ["O", 0.6174, 0.8811, 0.3099], ["O", 0.8145, 0.5089, 0.5281], ["O", 0.5238, 0.9727, 0.519], ["O", 0.1197, 0.7913, 0.4908], ["O", 0.6116, 0.1943, 0.1813]]}, "run_times": ["r²SCAN and HSE06 on the channel's crystal in our DFT code (4 atoms): 11 s on 16 vCPUs (Intel Xeon).", "melt and quench of the insulator on the channel with PET-MAD, 10 runs (293 atoms): 709 to 2,145 s each on 16 vCPUs (AMD EPYC, Intel Xeon).", "r²SCAN relaxation of the stack in our DFT code, 10 runs (383 atoms): 518 to 871 s each on 16 vCPUs (AMD EPYC, Intel Xeon).", "melt, quench and vibrations of the glass with PET-MAD, on its energy's gradient, 6 runs (116 atoms): 3,727 to 3,994 s each on 4 vCPUs (AMD EPYC).", "r²SCAN relaxation of the glass in our DFT code, 6 runs (116 atoms): 263 to 800 s each on 16 vCPUs (AMD EPYC, Intel Xeon).", "levels of the glass in our DFT code, once with HSE06 and twice with dielectric-dependent PBE0, 6 runs (116 atoms): 369 to 1,157 s each on 16 vCPUs (AMD EPYC, Intel Xeon)."]}